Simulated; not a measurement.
{"formula": "MnVF4", "space_group": "P2_1/c", "property": "refractive index and optical absorption", "method": {"name": "r²SCAN+U by independent particles, moved to HSE06's gap, without excitons, local fields, phonons or spin–orbit coupling", "program": "dft", "known_error": "We have no test on magnets, and in our tests on 54 other crystals with direct gaps over 1.2 eV, it missed the refractive index measured below the gap by 3% on average."}, "notes": ["In a magnet one shift for all transitions is crude, and those within an ion's own shell, which colour many such crystals, are missing.", "The onsets share the error of HSE06's gap. In our tests on 44 magnetic insulators of 3d metals, HSE06 missed the measured gap, mostly an edge of absorption, by 0.7 eV on average, and was usually too wide.", "The remaining notes are on the crystal's structure and ground state.", "In our tests on five chlorides and bromides, the gap in r²SCAN with a U was up to 1.5 eV too narrow. We have tested no fluoride, whose gap may be several eV too narrow.", "r²SCAN+U can choose the wrong magnetic order, or give one to a crystal that really has none."], "caution": "The crystal's structure or ground state is in some doubt; see the notes after the results.", "values": {"refractive_index_at_long_wavelengths": 1.53, "electronic_permittivity": 2.33, "refractive_index_at_589_nm": 1.54, "refractive_index_at_589_nm_by_polarisation": {"at 30° from c": 1.54, "along b": 1.54, "at 51° from a": 1.55}, "birefringence_at_long_wavelengths": 0.012, "birefringence_at_589_nm": 0.011, "abbe_number": 58, "onset_of_direct_absorption_at_1_per_μm_eV": 4.61, "onset_above_band_gap_eV": 1.39, "onset_of_direct_absorption_at_10_per_μm_eV": 8.19, "direct_absorption_at_589_nm_per_μm": 0, "efficiency_of_an_ideal_solar_cell_0.5_μm_thick_by_direct_absorption_percent": 0.1}, "structure": {"cell": {"a": 5.859, "b": 4.841, "c": 5.847, "beta": 111.51}, "sites": [["Mn", "2a", 0, 0, 0], ["V", "2d", 0.5, 0, 0.5], ["F", "4e", 0.1548, 0.1887, 0.3526], ["F", "4e", 0.35, 0.6981, 0.6577]], "relaxed_in": "r²SCAN+U (U = 1.7 eV on Mn and 1 eV on V)", "starting_structure": "a calculated one from the Alexandria database"}, "ground_state": {"method": "r²SCAN+U", "program": "dft", "energy_above_hull_meV_per_atom": 2, "magnetic_order": "antiferromagnetic"}, "notes_on_the_results": {"notes": ["Every transition is moved up by 1.03 eV, which makes the least direct gap 3.26 eV, as in HSE06. The band gap in HSE06 is 3.21 eV, and without phonons nothing is absorbed between the two.", "The transition across r²SCAN+U's least direct gap, at Γ, is forbidden or nearly so: its Kane energy 2|p|²/m is under 0.01 eV. No transition at that point up to 3.0 eV higher has a mean Kane energy of 1 eV.", "Direct absorption that is under 1 per μm, but can still matter in a thick piece, begins at the least direct gap of 3.26 eV.", "Some polarisation reaches 1 per μm at 4.58 eV, and at 4.78 eV all of them do, a spread of 0.19 eV. The first polarisation lies at 4° from a and the last perpendicular to the ab plane, 88° apart.", "Up to 10 eV, the mean ε₂, smoothed, has peaks of 0.32 at 4.8 eV and 0.33 at 6.2 eV.", "The remaining notes are on the crystal's structure and ground state.", "In rougher runs, whose k-points may differ, another magnetic order has nearly the lowest one's energy, and a gap in r²SCAN+U that is about 0.3 eV narrower."]}, "run_times": {"this_property": ["HSE06 single point with band energies (12 atoms, 75 k-points, bands at 7 k-points, spin-polarised): 45 s on 16 vCPUs (AMD EPYC).", "r²SCAN+U single point with independent-particle optics, 2 runs (12 atoms, 240 k-points, spin-polarised): 44 s (1 k-point for the optics, 38 empty bands) and 7.4 min (55 empty bands) on 16 vCPUs (AMD EPYC).", "Together these used 2.4 vCPU-hours."]}}